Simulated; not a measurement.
{"formula": "Rb3Ac2BiSe6", "space_group": "C2/m", "property": "effective masses", "method": {"name": "r²SCAN+rVV10 without spin–orbit coupling or phonons, as the bare bands' conductivity masses, averaged over each edge's carriers at 300 K", "program": "The DFT code and BoltzTraP2 26.3.1", "known_error": "Without spin–orbit coupling, masses in compounds of Tl, Pb, Bi, Po or At can be far off, and in our tests on two lead chalcogenides were about four times the measured ones or more."}, "notes": ["A carrier's mass is the harmonic mean over directions.", "The distance to the next band is the least at one k-point, among the states within 0.1 eV of the edge.", "Spin–orbit coupling on its heavy atoms can change the masses markedly.", "Coordinates of k are in the reciprocal axes of the conventional cell.", "The remaining notes are on the crystal's structure and ground state.", "Without spin–orbit coupling, the gap in r²SCAN+rVV10 of a compound of Pb, Bi or Po can be far wider than the real one, as it is in PbTe and Bi₂Te₃.", "With spin–orbit coupling a gap in r²SCAN+rVV10 is usually too narrow, so it needn't be nearer the real one than the gap without."], "structure": {"cell": {"a": 7.762, "b": 13.444, "c": 8.341, "beta": 108.1}, "sites": [["Rb", "2a", 0, 0, 0], ["Rb", "4g", 0, 0.3328, 0], ["Bi", "2d", 0, 0.5, 0.5], ["Ac", "4h", 0, 0.1666, 0.5], ["Se", "4i", 0.2482, 0, 0.7093], ["Se", "8j", 0.2307, 0.3391, 0.7093]], "relaxed_in": "r²SCAN+rVV10", "starting_structure": "a calculated one from the Alexandria database"}, "values": {"electron_mass_mₑ": 0.94, "electron_masses_by_direction_mₑ": {"at 5° from the normal to the ab plane": 0.65, "at 5° from a": 1.2, "along b": 1.2}, "electron_density_of_states_mass_mₑ": 2.2, "effective_density_of_conduction_states_at_300_K_per_cm3": 8.2e+19, "conduction_bottom_at": "zone-boundary point k = (0.5, 0.5, −0.5)", "distance_to_the_next_conduction_band_eV": 0.1, "hole_mass_mₑ": 3.0, "hole_masses_by_direction_mₑ": {"along b": 2.1, "at 2° from a": 2.1, "at 2° from the normal to the ab plane": 19}, "hole_density_of_states_mass_mₑ": 7.9, "effective_density_of_valence_states_at_300_K_per_cm3": 5.6e+20, "valence_top_at": "near k = (0.11, 0.33, −0.13)", "distance_to_the_next_valence_band_eV": 0.01}, "ground_state": {"method": "r²SCAN+rVV10", "program": "dft", "energy_above_hull_meV_per_atom": 7, "magnetic_order": "none"}, "run_times": {"this_property": ["r²SCAN+rVV10 single point with band energies, 6 runs (12 atoms, 3×3×3 k-mesh): from 27 s (bands at 38 k-points) to 1.9 min (bands at 320 k-points) on 16 vCPUs, summing to 5.7 min.", "r²SCAN+rVV10 single point with band energies (12 atoms, 3×3×3 k-mesh, bands at 1 k-point): 49 s on 4 vCPUs (Intel Xeon).", "BoltzTraP2, band interpolation and Boltzmann transport (12 atoms, 11 bands, 590 irreducible k-points): 25 s on 4 vCPUs (AMD EPYC).", "Together these used 96 vCPU-minutes."]}}